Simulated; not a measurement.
{"property": "adsorption energy", "adsorbate": "BCl3", "adsorbate_name": "boron trichloride", "adsorbate_formula": "BCl3", "surface": "W(110), with half a layer of O in threefold hollows (2×1)", "series": ["Adsorption of chlorinating gases on W(110), with half a layer of O in threefold hollows (2×1), changing the gas", "Adsorption of BCl3 on metals with adsorbed O, changing the metal, with its usual cover of O"], "definition": "The energy of the slab with one adsorbate, less those of the relaxed clean slab and the free adsorbate, so that a negative one means binding. It has no zero-point, thermal or spin–orbit term.", "method": "Plane-wave PAW DFT, with a dipole correction and Gaussian smearing of 0.2 eV, extrapolated to none. r²SCAN+rVV10 relaxed the slabs at a cutoff of 570 eV with a Γ-centred 3×3 mesh. rev-vdW-DF2 and vdW-DF2 each relaxed the lowest structure and its references again, with no search of its own (so a looser form may be lower in it) and with the slab scaled to its own lattice, at 510 eV (570 for vdW-DF2). The free adsorbate is in a box, at Γ with 0.01 eV of smearing. The DFT code's cutoffs are the middle of a smooth edge, and its single points have its search for lower electronic states. The slab's runs have no spin.", "slab": "The slab was cut from the bulk crystal, with 4 atomic layers. The lowest 2 are held at the bulk's places. Its cell has 64 W and 8 O, and one adsorbate on one side, which is 0.88 per nm².", "search": "The learned potential PET-MAD with D3 and another learned potential proposed poses from 208 starts and 48 further moves. DFT took a few steps in 13 trials, and went on to relax 5. The search was for the whole molecule, and didn't look for its reactions, whose products may lie much lower. Starts were put in contact, so a barrier may lie between the gas and a structure here.", "known_errors": "This sort of face wasn't checked against measurements. On others r²SCAN+rVV10 mostly bound small adsorbates too strongly, with mean errors of 23% for atoms, radicals and CO on bare metals, 31% for other molecules there and 41% on bare conducting compounds. Against the RPA on its own structures, on Cu, Ru, Mo and TiN, r²SCAN+rVV10 bound molecules more strongly by 0.42 eV on average (44%, in 38 cases), and atoms and radicals by 0.45 eV (12%, in 17). rev-vdW-DF2 did so by 21% and 13%. In 70 random cases, two searches that were at least as thorough as this one differed by over 0.05 eV in five (by up to 1.2 eV, or about 50%), and in a sixth only one of them found a minimum with the molecule whole. So a lower structure is missed in a few per cent or more. In 25 cases, 1.3 to 2 times the area moved the energy by 0.02 eV on average (1%), and 0.19 at most. On ten metallic faces two more held layers moved CO's and O's energies by 0.06 eV on average (2%), and by 0.13 at most.", "adsorption_energy_eV": {"r²SCAN+rVV10": -1.0, "rev-vdW-DF2": -0.84, "vdW-DF2": null}, "why_null": {"vdW-DF2": "It didn't keep this form in that functional. It is split into BCl2 (bonded to the surface's O) and Cl (bonded to the surface's W). Within the adsorbate 1 B–Cl bond opened."}, "agreement": "The 2 functionals agree on the sign. They span 0.16 eV, or 16% of r²SCAN+rVV10's value.", "lower_product_from_another_start": {"about": "So in r²SCAN+rVV10 the whole adsorbate is at best metastable. The barrier to this wasn't calculated and may be high, and other products may lie lower.", "binding": "It is split into BCl2 (bonded to the surface's O) and Cl (bonded to the surface's W). Within the adsorbate 1 B–Cl bond opened.", "energy_from_the_same_zero_eV": {"r²SCAN+rVV10": -1.8, "rev-vdW-DF2": -1.53, "vdW-DF2": -1.22}}, "log10_of_the_desorption_rate_per_s": {"about": "Only an estimate, which takes the binding energy for the barrier. Its prefactor of 1e16 per second is assumed, and could be off by two or three powers of ten. Each 0.1 eV of error in the energy is about another, and r²SCAN+rVV10 mostly binds too strongly, so the true rate is probably higher, and may lie outside the range. A reaction may come first.", "150 °C": {"r²SCAN+rVV10": 4, "range_over_the_functionals": [4, 6]}, "300 °C": {"r²SCAN+rVV10": 7, "range_over_the_functionals": [7, 9]}}, "in_r²SCAN+rVV10": {"geometry": {"about": "A bond here is a distance within 0.4 Å of the sum of two covalent radii, or 0.3 Å with H.", "binding": "Its B is bonded to 1 O of the surface; 2 of its Cl are each bonded to 1 W of the surface.", "bonds_to_the_surface": {"adsorbate B (which had bonds to 3 Cl) to surface O (which had bonds to 3 W)": {"ang": [1.44], "bond_index_ICOBI": [0.87]}, "adsorbate Cl (which had bonds to 1 B) to surface W (which had 1 O among its neighbours)": {"ang": [2.62, 2.67], "bond_index_ICOBI": [0.3, 0.26]}}, "height_of_its_lowest_Cl_over_the_outermost_O_ang": 1.38, "its_most_changed_bonds_free_and_adsorbed_ang": {"B–Cl": [[1.739, 1.961], [1.739, 1.937], [1.739, 1.769]]}, "angles_free_and_adsorbed_deg": {"at its bonded B": [[120.0, 120.0, 120.0], [98.7, 111.9, 114.5]]}, "largest_move_in_the_slab_but_for_H_ang": {"O": 0.21}, "shortest_distance_to_its_periodic_images_ang": 8.01}, "parts_of_the_energy_eV": {"straining_the_slab": 0.74, "straining_the_adsorbate": 2.11, "joining_the_two_in_those_shapes": -3.85}, "rVV10's_term_within_the_whole_eV": -0.52, "bader_charges_e": {"net_on_the_adsorbate's_atoms": 0.17, "at_its_closest_bonds_before_and_after": {"adsorbate B (which had bonds to 3 Cl)": [2.12, 2.14], "surface O (which had bonds to 3 W)": [-1.14, -1.45], "adsorbate Cl (which had bonds to 1 B)": [-0.71, -0.62], "surface W (which had 1 O among its neighbours)": [0.38, 0.45]}}, "dipole_of_the_free_adsorbate_debye": 0.0, "work_function_clean_and_covered_eV": [5.13, 5.21], "d_band_centre_of_the_clean_site_from_the_fermi_level_eV": {"W": -0.18}, "vibrations": {"about": "Harmonic and unscaled. The slab is fixed but for atoms bonded to the adsorbate (unless 6.5 or more times as heavy as their partner), so some modes are partly the slab's. The zero-point change is with all of it fixed. The adsorbed list has only modes with over 12% of their kinetic energy on the adsorbate. Modes against the surface are rough, and those under 100 cm⁻¹ aren't listed.", "free_per_cm": [956, 953, 471, 455, 254, 254], "adsorbed_per_cm": [964, 754, 556, 551, 416, 385, 317, 245, 219, 197, 173, 148, 146, 124, 112, 110], "change_of_zero_point_energy_on_adsorption_eV": 0.02}, "other_relaxed_structures": [{"binding": "No atom of it is within bonding distance of the surface, and it has no ordinary hydrogen bond.", "energy_from_the_same_zero_eV": -0.5}], "structure": {"about": "In Å, from the slab's nearest atom, with z along the outward normal.", "cell_ang": [[10.951, 0.0, 0.0], [-3.65, 10.325, 0.0], [0.0, 0.0, 29.0]], "adsorbate": ["B -0.67 -0.09 1.27", "Cl 0.33 0.20 2.71", "Cl -1.51 -1.83 1.22", "Cl -2.28 1.02 1.28"], "nearest_atoms_of_the_slab": ["O 0.00 0.00 0.00", "W -2.36 1.62 -1.27", "W -1.51 -1.04 -1.34", "O -0.74 2.63 -0.20", "O 0.95 -2.68 -0.18", "W -0.50 -3.53 -1.37", "W 0.53 1.61 -1.35", "W 1.41 -1.01 -1.30", "O -4.56 -2.70 -0.20", "W -3.15 -3.63 -1.35", "O -5.47 -0.11 -0.19", "W -4.09 -1.05 -1.34", "W -4.97 1.54 -1.32"]}}, "as_the_other_functionals_relaxed_it": {"rev-vdW-DF2": {"lattice_longer_by_percent": 0.3, "bond_from_its_B_to_O_ang": 1.45}}, "orbital_levels_from_the_vacuum_eV": {"about": "An empty level within 1.2 eV of the vacuum is left out.", "r²SCAN+rVV10": {"free_adsorbate": {"highest_filled": -8.0, "lowest_empty": -2.4}}}, "runs_below": "They are those on the slab with its adsorbate, and any that ran out of memory. The references' had like inputs, and are left out with their warnings. The first steps were stopped after six on purpose, which the DFT code can call a failure.", "run_times": ["relaxations with a learned potential, and not DFT (76 atoms): 13 s on one shared H100.", "search for poses with the learned potential PET-MAD-S 1.6.0 and D3 (76 atoms): 355 s on 16 vCPUs (AMD EPYC).", "r²SCAN+rVV10 first steps from several poses in the DFT code, 4 runs (76 atoms): 763 to 2,315 s each on 8 vCPUs (AMD EPYC).", "r²SCAN+rVV10 relaxation, 3 runs (76 atoms): 394 to 1,275 s each on 8 vCPUs (AMD EPYC, Intel Xeon).", "r²SCAN+rVV10 forces at displaced structures, for vibrations, in the DFT code (76 atoms): 5,194 s on 8 vCPUs (AMD EPYC).", "r²SCAN+rVV10 single point, 3 runs (76 atoms): 178 to 358 s each on 16 vCPUs (AMD EPYC).", "run in the DFT code that needed more memory, 3 runs: 281 to 581 s each on 8 vCPUs (AMD EPYC, Intel Xeon).", "rev-vdW-DF2 relaxation, 2 runs (76 atoms): 219 to 254 s each on 8 vCPUs (AMD EPYC).", "rev-vdW-DF2 single point, 2 runs (76 atoms): 51 to 133 s each on 16 vCPUs (AMD EPYC, Intel Xeon).", "vdW-DF2 relaxation, 2 runs (76 atoms): 571 to 733 s each on 16 vCPUs (Intel Xeon).", "vdW-DF2 single point, 2 runs (76 atoms): 73 to 186 s each on 16 vCPUs (AMD EPYC, Intel Xeon)."]}